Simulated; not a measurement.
{"formula": "Ti2V2Ru", "space_group": "I4/mmm", "property": "magnetic ordering temperature, exchange couplings and magnons", "method": {"name": "r²SCAN linear response, with a classical Monte Carlo", "program": "The DFT code and UppASD 6.0.2"}, "notes": ["The spins are turned slightly, with all the electrons free to relax, and the energy is mapped on E = −Σ J e·e over pairs of unit vectors, so a positive J favours parallel spins.", "The model leaves out anisotropy, which can hold a collinear order against a small gain.", "The Curie–Weiss temperature is much rougher than an ordering temperature, and can have the wrong sign where couplings compete.", "A coupling's neighbours are the number of such pairs that an atom of its first site has, on average.", "The remaining notes are on the crystal's structure and ground state.", "r²SCAN can give a metal moments that are too large, or that the real one lacks, and can choose the wrong order.", "r²SCAN's large moments on V made several metals' volumes over 5% too large in our tests."], "caution": "Some of these results are doubtful; see the notes after them.", "structure": {"cell": {"a": 3.081, "c": 15.605}, "sites": [["Ti", "4e", 0, 0, 0.4026], ["V", "4e", 0, 0, 0.2027], ["Ru", "2a", 0, 0, 0]], "relaxed_in": "r²SCAN", "starting_structure": "a calculated one from the Alexandria database"}, "values": {"neel_temperature_K": null, "mean_field_temperature_K": null, "curie_weiss_temperature_K": -782, "model_keeps_the_order": false, "magnon_bandwidth_meV": null, "mean_spins_with_what_they_induce_μB": {"V": 1.73}, "chief_couplings": [{"pair": "V–V", "distance_Å": 2.63, "neighbours": 2, "spins": "parallel", "J_meV": -28.5}, {"pair": "V–V", "distance_Å": 2.63, "neighbours": 2, "spins": "opposed", "J_meV": 5.6}, {"pair": "V–V", "distance_Å": 3.08, "neighbours": 4, "spins": "opposed", "J_meV": -49.2}, {"pair": "V–V", "distance_Å": 4.36, "neighbours": 2, "spins": "parallel", "J_meV": 7.2}, {"pair": "V–V", "distance_Å": 4.36, "neighbours": 2, "spins": "parallel", "J_meV": -2.6}, {"pair": "V–V", "distance_Å": 5.09, "neighbours": 4, "spins": "parallel", "J_meV": 6.6}, {"pair": "V–V", "distance_Å": 5.09, "neighbours": 4, "spins": "opposed", "J_meV": 1.9}, {"pair": "V–V", "distance_Å": 6.16, "neighbours": 4, "spins": "parallel", "J_meV": -4.1}, {"pair": "V–V", "distance_Å": 6.33, "neighbours": 1, "spins": "opposed", "J_meV": -5.6}, {"pair": "V–V", "distance_Å": 6.7, "neighbours": 2, "spins": "parallel", "J_meV": -4.2}, {"pair": "V–V", "distance_Å": 6.7, "neighbours": 2, "spins": "opposed", "J_meV": -2.5}, {"pair": "V–V", "distance_Å": 8.1, "neighbours": 4, "spins": "parallel", "J_meV": 1.6}, {"pair": "V–V", "distance_Å": 8.1, "neighbours": 4, "spins": "opposed", "J_meV": 0.1}]}, "ground_state": {"method": "r²SCAN", "program": "dft", "energy_above_hull_meV_per_atom": 0, "magnetic_order": "antiferromagnetic"}, "repeats": [{"of": "the spins' linear response", "report": ["It gave no result. No other code that we have gives this response for a metal."]}], "notes_on_the_results": {"notes": ["The state that began with all its spins parallel has lost its moments, and lies 59 meV per spin above this order in r²SCAN, which is far less than parallel spins do in the model. So its spins don't follow the model, and none of these values can be relied on.", "In this calculation it is a metal.", "All of one atom's couplings add up to: V +145 meV. In such a sum each counts as positive where it favours this order. The model fades them out between 12 and 24 Å, and each sum is of the faded ones, though the chief couplings are given whole. Pairs that the crystal's symmetry relates have different couplings in this order, which no Heisenberg model on a rigid lattice would give. One cause may be that the order strains the cell, so that the pairs' lengths differ from those listed by up to 0.05 Å. The couplings are therefore averaged, and then add up to: V +176 meV. In the model, parallel spins lie 189 meV per spin above this order, with the structure held.", "Cooled in UppASD, the model ends in a spiral or canted state, 2.1 meV per spin below this order. That gain is 2.3% of the cooled state's energy. In that state the V–V pairs at 2.63 Å that are opposed in this order have a mean cosine of 0.00, and the V–V pairs at 2.63 Å that are parallel in this order have a mean cosine of 0.00. That is for the averaged couplings. With those that were calculated, a small turn lowers this order's energy markedly, so a canted state or another order may lie lower.", "In a classical Monte Carlo (UppASD) the cooled state orders at 296 K, against 696 K in mean field. Since that state isn't the collinear order that was calculated, neither of its temperatures is given as a value. Couplings from small turns may not hold so far from the calculated order, so they suggest only that turning some spins would lower it.", "The response is on a k-mesh of 576 points, with a smearing of 0.1 eV.", "A metal's distant couplings converge slowly. In our test on 142 metals of up to 16 atoms, by the force theorem, a k-mesh 1.5 times as fine, with the couplings faded out by 36 Å, changed the mean-field temperature by a median 1%. It changed those stiffnesses and magnon speeds that we would give as values by a median 3%, and one in ten by over 14%, and it reversed the order's stability against small turns in 9 of the metals.", "The remaining notes are on the crystal's structure and ground state.", "In its magnetic order, a distortion strains the crystal by up to 0.8%, which is averaged out in the structure that is given."]}, "run_times": {"this_property": ["r²SCAN single point (10 atoms, 100 k-points, spin-polarised, light settings): 16 s on 4 vCPUs (AMD EPYC).", "r²SCAN single point with exchange couplings (10 atoms, 576 k-points, spin-polarised): 7.2 min on 16 vCPUs (Intel Xeon).", "UppASD, classical Heisenberg Monte Carlo temperature scan with the model's ground state (4 spins and 3,078 couplings per cell, supercells of some thousands of spins): 7.8 min on 4 vCPUs (Intel Xeon).", "Together these used 2.5 vCPU-hours."]}}